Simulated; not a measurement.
{"formula": "K2Sc2HfS6", "space_group": "C2/m", "property": "band gap", "method": {"name": "HSE06, without phonons or spin–orbit coupling, but for the values that name the coupling", "program": "dft", "known_error": "In our tests on 150 semiconductors to which it gave 1 to 4 eV, HSE06 missed the measured gap by 0.3 eV on average, and was up to about 1 eV too narrow in ionic ones."}, "notes": ["The change that spin–orbit coupling makes to the gap is from HSE06 made self-consistent with it.", "Coordinates of k are in the reciprocal axes of the conventional cell."], "structure": {"cell": {"a": 6.489, "b": 11.217, "c": 7.778, "beta": 106.37}, "sites": [["K", "4g", 0, 0.1681, 0], ["Sc", "4h", 0, 0.3332, 0.5], ["Hf", "2c", 0, 0, 0.5], ["S", "4i", 0.2644, 0, 0.3107], ["S", "8j", 0.2284, 0.1641, 0.6898]], "relaxed_in": "r²SCAN", "starting_structure": "a calculated one from the Alexandria database"}, "values": {"band_gap_eV": 2.63, "gap_type": "indirect", "valence_top_at": "Γ", "conduction_bottom_at": "zone-boundary point k = (0, 1, 0)", "least_direct_gap_eV": 3.24, "least_direct_gap_at": "zone-boundary point k = (0, 1, 0)", "band_gap_with_spin_orbit_eV": 2.58, "least_direct_gap_with_spin_orbit_eV": 3.24}, "ground_state": {"method": "r²SCAN", "program": "dft", "energy_above_hull_meV_per_atom": 0, "band_gap_eV": 2.01, "band_gap_with_spin_orbit_eV": 1.96, "magnetic_order": "none"}, "run_times": {"this_property": ["HSE06 single point with band energies, 2 runs (11 atoms): 6 s (18 k-points, bands at 1 k-point) and 23 s (36 k-points, bands at 5 k-points) on 16 vCPUs.", "HSE06+SOC single point with band energies (11 atoms, 18 k-points, bands at 1 k-point): 55 s on 16 vCPUs (Intel Xeon).", "Together these used 22 vCPU-minutes."]}}